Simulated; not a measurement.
{"formula": "TeSe", "space_group": "P1", "property": "point defect", "of": {"defect": "interstitial H"}, "method": {"name": "HSE06 supercell at one k-point, with the atoms held where r²SCAN+rVV10 left them after a search in PBEsol, and corrected for its size", "program": "VASP 6.6.1, with our DFT code for the band gap and the permittivities, our DFT code for the step to the valence-band top, and pydefect 0.10.1 for the correction", "known_error": "Hydrogen's levels were 0.09 eV from measured ones on average in eight semiconductors. Any check of this hybrid's levels against measurement, here or in the notes, used r²SCAN's step from the supercell's highest filled level to the valence-band top. None was repeated with the hybrid's own step, which is used here. That step is calculated in our DFT code, and is taken to be the same in VASP."}, "notes": ["Charges from +1 to −1 were calculated, in a supercell of 48 atoms whose images lie 11.5 Å apart. There, at one mean-value k-point, away from Γ, VASP relaxed 14 defect structures with PBEsol, and then, with r²SCAN+rVV10, the best at each charge that the defect held. A relaxation stops, often at its first step in the second functional, once it is predicted to gain under 4 meV more in the first or 8 meV in the second, and that gain is counted. One that runs out of steps may have up to 50 meV left. The size correction (after Kumagai and Oba) uses a static permittivity of 19 to 31 by axis.", "Only its likeliest places were calculated, so a lower one may have been missed. Only the nearest neighbours are listed, so longer bonds may be left out.", "The remaining notes are on the crystal's structure and ground state.", "Without spin–orbit coupling, a narrow gap in r²SCAN+rVV10 of a compound of Sb, Te, Hg or Tl can be too wide as well as too narrow.", "With spin–orbit coupling a gap in r²SCAN+rVV10 is usually too narrow, so it needn't be nearer the real one than the gap without."], "values": {"host_band_gap_eV": 1.02, "stable_charges": [1, -1], "transition_levels": [{"charges": "+1/-1", "above_valence_band_eV": 0.81, "below_conduction_band_eV": 0.2}]}, "structure": {"cell": {"a": 4.314, "b": 4.361, "c": 10.986, "alpha": 89.07, "beta": 89.46, "gamma": 61.12}, "sites": [["Te", "1a", 0, 0, 0], ["Te", "1a", 0.0043, 0.9924, 0.5149], ["Te", "1a", 0.7362, 0.7229, 0.336], ["Se", "1a", 0.5047, 0.2229, 0.1666], ["Se", "1a", 0.504, 0.23, 0.6816], ["Se", "1a", 0.7339, 0.7725, 0.8357]], "relaxed_in": "r²SCAN+rVV10", "starting_structure": "a calculated one from the Materials Project"}, "ground_state": {"method": "r²SCAN+rVV10", "program": "our DFT code", "energy_above_hull_meV_per_atom": 2, "magnetic_order": "none"}, "notes_on_the_results": {"notes": ["VASP then ran HSE06 on three of the defect's structures and on the perfect cell, with the atoms held. Those are the states that were stable in r²SCAN or might become so, and the hybrid hasn't tested any other charge. The valence-band top is the perfect cell's highest level, moved by HSE06's own step from its k-point to the true top, and the gap of 1.0 eV is HSE06's by our DFT code. These values leave out spin–orbit coupling, which narrows the ground state's gap by 0.14 eV. The step from the perfect cell's highest filled level to the valence-band top is 0.41 eV, by two HSE06 runs in our DFT code on r²SCAN+rVV10's structures: the perfect supercell at its one k-point, and the crystal's own cell on a k-mesh. Having only one k-point shifts that level, usually downwards through the exact exchange, and counting the step from it cancels that error.", "As the Fermi level rises through the gap, the defect's charge goes from +1 to −1. (+1/−1) lies 0.81 eV above the valence-band top and 0.20 eV below the conduction-band bottom. It takes more than one electron at once (negative U), and there the charge 0 lies 0.20 eV higher by a hydrogen-like estimate.", "Counting from the valence-band top, the study from r²SCAN+rVV10's energies, in the same gap, has (+1/−1) at 0.75 eV.", "At a charge of +1, it has 1 Se at 1.48 Å. At a charge of −1, it has 1 Te at 1.73 Å and 1 Se at 2.09 Å."]}, "run_times": {"this_property": ["Our DFT code, r²SCAN single point, 2 runs (6 atoms): 10 s (50 k-points) and 26 s (252 k-points) on 4 vCPUs (Intel Xeon).", "Our DFT code, r²SCAN single point with band energies, 5 runs (6 atoms): from 14 s (140 k-points, bands at 15 k-points) to 56 s (140 k-points, bands at 370 k-points) on 4 vCPUs, summing to 2.3 min.", "Our DFT code, r²SCAN single point with band energies (6 atoms, 140 k-points, bands at 15 k-points): 5 s on 16 vCPUs (AMD EPYC).", "Our DFT code, HSE06 single point with band energies (6 atoms, 96 k-points, bands at 7 k-points): 4.0 min on 16 vCPUs (AMD EPYC).", "Our DFT code, r²SCAN DFPT Γ-point phonons, permittivity and Born charges with their ground state (6 atoms, 252 k-points, further k-points of its own for the field's response): 3.2 min on 16 vCPUs (AMD EPYC).", "pydefect, finite-size charge corrections, 16 runs: 2 to 3 s each on 4 vCPUs (AMD EPYC), summing to 37 s.", "Our DFT code, HSE06 single point of the perfect supercell for the step to the valence-band top (48 atoms, 1 k-point): 54 s on 16 vCPUs (Intel Xeon).", "Our DFT code, HSE06 single point with band edges for the step to the valence-band top (6 atoms, 147 k-points): 61 s on 16 vCPUs (Intel Xeon).", "Its runs, timed or not, include those on the perfect crystal, and the semilocal search for the defect's structures."]}}